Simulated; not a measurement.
{"formula": "HoRu2SiC", "space_group": "Cmcm", "property": "surface energy and work function", "of": {"face": "(0 0 1)", "termination": "half a plane of HoSi, with Ru at 1.37 Å beneath it as cut"}, "method": {"name": "r²SCAN on a slab", "program": "our DFT code", "known_error": "In our r²SCAN tests, work functions were 0.2 eV too low on average and up to 0.7 (37 faces of 16 crystals), and five elements' mean surface energies within 21% of measurement; compounds' are untested."}, "notes": ["The surface stress is rough: in our test on one face of a metal, it went from 0.8 to 1.9 N/m with the mesh and the thickness.", "The cut leaves half of one plane on each side, and a face that ends in a whole plane can have very different values.", "The cut breaks 24.0 Ho–Ru (3.15 to 3.47 Å), 14.4 Ru–Si (2.45 to 2.47 Å), 9.6 Ho–C (2.64 Å), 4.8 Ho–Ho (3.70 Å), 4.8 Ho–Si (3.09 Å) and 4.8 Ru–Ru (2.75 Å) bonds per nm², for the two new faces together.", "The slab is bare and stoichiometric. A learned potential (PET-OMat) chose its cut and starting positions, from which r²SCAN relaxed it. A reconstruction may have been missed, and no other thickness was tried.", "The remaining notes are on the crystal's structure and ground state.", "Ho is calculated as trivalent, with its 4f electrons held in the core, so their moment and levels are left out. Its PAW file is pslibrary's, regenerated with an added f projector that was set by agreement with VASP."], "structure": {"cell": {"a": 3.772, "b": 11.056, "c": 7.097}, "sites": [["Ho", "4c", 0, 0.4524, 0.25], ["Ru", "8f", 0, 0.1637, 0.0565], ["Si", "4c", 0, 0.7309, 0.25], ["C", "4a", 0, 0, 0]], "relaxed_in": "r²SCAN", "starting_structure": "a calculated one from the Materials Project", "slab": {"atoms": 40, "thickness_A": 14.2, "surface_cell": {"a": 5.84, "b": 7.54, "gamma": 108.8}}}, "values": {"surface_energy_J_per_m2": 2.28, "work_function_eV": 3.39, "tensile_surface_stress_averaged_over_directions_N_per_m": 1.6, "outer_atoms_move_out_from_slab_middle_A": {"Ho": -0.32, "Si": -0.26}}, "ground_state": {"method": "r²SCAN", "program": "our DFT code", "energy_above_hull_meV_per_atom": 0, "magnetic_order_without_4f_moments": "none"}, "notes_on_the_results": {"notes": ["Another cut of this face gives 2.24 J/m², as the mean of its two sides."]}, "run_times": {"this_property": ["The learned potential PET-OMat, first guess at the structure, which DFT may not use (10 atoms): 10 s on 4 vCPUs (AMD EPYC).", "The learned potential PET-OMat, screening and relaxations of candidate slabs, 3 runs (at most 112 atoms): from 56 s (1 face) to 6.1 min (15 faces) on 16 vCPUs (AMD EPYC), summing to 8.0 min.", "Our DFT code, r²SCAN relaxation in a fixed cell, 4 runs (cell with vacuum): from 43 s (20 atoms, 100 k-points, 5 steps) to 74 s (60 atoms, 24 k-points, 5 steps) on 16 vCPUs (AMD EPYC), summing to 4.0 min.", "Our DFT code, r²SCAN single point, 8 runs: from 23 s (10 atoms, 2,250 k-points) to 1.8 min (40 atoms, 80 k-points, cell with vacuum) on 16 vCPUs (AMD EPYC), summing to 7.5 min.", "Together these used 5.2 vCPU-hours.", "These runs were for 4 cuts of its faces together."]}}